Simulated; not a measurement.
{"property": "core-level binding energies and their shifts (XPS)", "surface": "hydroxylated α-Al₂O₃(0001), with 5.1 terminal OH and 5.1 bridging OH per nm²", "species": "What this step leaves on the surface.", "step": "First ligand exchange, on hydroxylated α-Al₂O₃(0001), with 5.1 terminal OH and 5.1 bridging OH per nm²: SiH₃(NiPr₂) binds at O–H and loses NiPr₂ as HNiPr₂", "equation": "O–H* + SiH₃(NiPr₂) → O–SiH₃* + HNiPr₂", "notation": "A star marks what is bound to the surface. NiPr₂ is diisopropylamido.", "molecules": ["SiH₃(NiPr₂), (diisopropylamino)silane (DIPAS)", "HNiPr₂, diisopropylamine"], "structure_from": "r²SCAN+rVV10 in our DFT code relaxed it, after a search with a learned potential. In that functional the step's energy is -0.88 eV, where a negative one is downhill. That doesn't show that the step occurs, and the product may have lower forms.", "series": ["Core levels after a step on several surfaces: SiH₃(NiPr₂) binds at X–H and loses NiPr₂ as HNiPr₂, changing the surface"], "slab": "The slab was cut from the bulk crystal, with 4 Al–O₃–Al layers, of which the lowest is held. Water was split on it, at places that were sought with the learned potential PET-MAD and ranked in r²SCAN+rVV10. Its back has the same ending, which is held too. Here its cell has 98 O, 56 Al, 30 H and Si in all, on 1.37 nm², which makes 0.73 of the added species per nm².", "definition": "A binding energy is the energy that takes one electron out of that atom's core shell, with the other electrons relaxed and the nuclei held, as in the main line of an X-ray photoelectron spectrum (XPS). It counts from the clean face's vacuum level, with the substrate's own lines held where they are on the clean face, as spectra are aligned in practice. A measured spectrum counts from the sample's Fermi level, and so lies several eV lower, so it's the distances between the lines here, the substrate's included, that compare with one. A shift is this line less the other, so that a positive one is a higher binding energy. Its initial-state part is the change in the depth of the shell's Kohn–Sham level without a hole, and its final-state part is the rest, which is negative where the hole is better screened. Satellites, multiplets and vibrations are left out.", "method": "Plane-wave PAW DFT in VASP 6.6.1, in r²SCAN, HSE06 and PBEsol, all on that one structure, with a cutoff of 450 eV, real-space projectors, Gaussian smearing of 0.05 eV, the Γ point, and the Coulomb kernel cut off across the vacuum. The PAW files are O, Al_GW, H and Si_GW. Each energy is the difference of two self-consistent total energies, with and without the hole (ΔSCF). The hole is spherical and has no spin, and the rest of the core is frozen. The runs have no spin. The electron leaves the slab. Our own classical correction turns the thin slab, with a hole in every cell, into a thick solid with one hole. It treats the hole as a charge in a layered dielectric (after Komsa and Pasquarello, Phys. Rev. Lett. 110, 095505, 2013), whose permittivity is the slab's own answer to a field in r²SCAN. With a hole the bands' fillings are held, with few or no empty bands, so VASP's warnings of too few bands and of their order are expected. The energy is minimised until a step gains under 3 meV, or for at most 16 steps (twice, if those still gain over 30), in PBEsol from the ground state's orbitals, and then in each other functional from the last one's. That aims at the state which grows out of the ground state, though where the hole pulls an empty level down, electrons can drift into it. Charges are Bader's, from critic2, and count the hole's own. They're only a rough guide to a shift, since a hole makes its atom's basin swell, and the border between two atoms of one element moves easily. So a species' gain of Bader electrons overstates what the hole draws from the slab, most of all where its atom is bonded to the surface. A bond here is a distance within about 0.4 Å of the sum of two covalent radii. For H that is 0.3 Å, so a line's fragment may be named without an H that bridges to the surface.", "scale": "The calculation gives only differences, so each functional is made to match one measured line of each element, which no shift depends on: Si 2p3/2 at 107.1 eV in SiH4 gas (our estimate from the 107.3 eV that Ozaki et al., 2016 give for Si 2p, which we take for the doublet's centre); O 1s at 539.9 eV in H2O gas (as given by Ozaki et al., 2016); Al 2p3/2 at 72.7 eV from the Fermi level in aluminium (as given by Preobrajenski et al., 2021), with HSE06 made to match r²SCAN on AlCl3 gas instead. ", "known_errors": "Our lab check was on OH, water and small molecules on oxides, half of them on TiO₂. r²SCAN missed 14 measured shifts between two lines of one element in one sample by 0.30 eV on average, or 11% of their mean size (HSE06 by 0.31 eV and PBEsol by 0.29 eV), and by 1.1 at most, and had the right sign in 14 of the 14 of 0.2 eV or more. It missed 4 distances between lines of unlike elements by 0.34 eV on average, or 0.16% (HSE06 by 0.26 eV and PBEsol by 0.53 eV), and by 0.5 at most. That met our own marks. It had no case like this one, with such a species on this sort of substrate, so these values' errors may be larger. The scale of Al is set in a metallic crystal, and carries over to other materials less well. On such scales r²SCAN's binding energies of gases were off from measurements by -0.1 to +0.1 eV for Sn, -1.2 to -0.3 eV for Ti, -1.1 to -0.3 eV for Cr, +0.3 to +0.4 eV for Fe and +0.2 to +0.9 eV for Co (at most 0.3%), and no other element was tested. A distance between such a line and another element's has that error too, and shifts between like compounds should be surer. On the molecules by which we chose the PAW files, r²SCAN's shifts differed on average from those of all-electron PySCF, whose whole core relaxes, by 0.18 eV for Si (7%; 6 molecules; 0.11 eV in the final-state part alone), 0.03 eV for O (2%; 8 molecules; 0.05 eV in the final-state part alone) and 0.15 eV for Al (6%; 6 molecules; 0.09 eV in the final-state part alone). In tests on a few insulators and semiconductors, a line moved by 0.03 eV on average and 0.16 at most with the holes twice as far apart, at the same coverage (21 holes, in PBEsol); by 0.03 eV on average and 0.10 at most with a thicker slab (9 holes, in PBEsol); by 0.01 eV on average and 0.08 at most with a finer k-mesh (15 holes, in PBEsol); by 0.03 eV on average and 0.13 at most with a cutoff of 600 eV and exact projectors (9 holes, in r²SCAN). Between our thin slabs of one compound, the distance of the substrate's own lines from each other varies by up to about 0.4 eV (0.7 in SrTiO₃). No shift of a surface species from a free molecule was checked against measurements, and such a one also has the error of the face's vacuum level. The lines are for this coverage, and include the field of the species in the other cells. In three PBEsol tests outside metals, a quarter of the coverage moved a line by 0.14 to 0.37 eV, or 14 to 27% of the species' change to the vacuum level. A line also depends on its structure: bonds 0.02 Å shorter moved one molecule's Hf 4f by 0.22 eV.", "substrate": {"about": "Its own lines are of a hole on one atom near the clean slab's middle, which is only 6 Å under its outermost atoms, moved by their initial-state shifts to the mean of that element's atoms there.", "binding_energy_eV": {"Al 2p3/2": {"r²SCAN": 79.81, "HSE06": 79.76, "PBEsol": 79.46}, "O 1s": {"r²SCAN": 536.52, "HSE06": 536.49, "PBEsol": 536.51}}, "electronic_permittivity_in_the_slab's_middle_in_r²SCAN": 3.1, "change_of_the_vacuum_level_from_the_clean_face's_in_r²SCAN_eV": 0.14}, "lines": [{"line": "Si 2p3/2", "atom": "Si1", "which_is": "Si in SiH3, bonded to 3 H, and to O of the surface", "atoms_like_it_with_itself": 1, "bond_lengths_ang": {"H": [1.48, 1.49, 1.5], "surface O": [1.62]}, "height_over_the_clean_face's_outermost_heavy_atom_ang": 1.3, "binding_energy_eV": {"r²SCAN": 106.56, "HSE06": 106.59, "PBEsol": 106.44}, "shifts": [{"from": "free SiH3(NiPr2)'s Si bonded to 3 H and N", "eV": {"r²SCAN": 0.15, "HSE06": 0.15, "PBEsol": 0.05}, "initial-state_part_in_r²SCAN_eV": 0.58, "final-state_part_in_r²SCAN_eV": -0.43}], "in_r²SCAN": {"bader_charge_without_and_with_the_hole_e": [2.8, 2.2], "species'_gain_of_bader_electrons_with_the_hole": 0.25, "correction_for_the_hole's_images_already_included_eV": 2.8}}, {"line": "O 1s", "atom": "O2", "which_is": "surface O bonded to Al, and to Si of the species", "atoms_like_it_with_itself": 1, "bond_lengths_ang": {"Al": [1.7], "species Si": [1.62]}, "height_over_the_clean_face's_outermost_heavy_atom_ang": 0.0, "binding_energy_eV": {"r²SCAN": 536.6, "HSE06": 536.54, "PBEsol": 536.59}, "shifts": [{"from": "the substrate's own line", "eV": {"r²SCAN": 0.08, "HSE06": 0.06, "PBEsol": 0.08}, "initial-state_part_in_r²SCAN_eV": -0.44, "final-state_part_in_r²SCAN_eV": 0.52}], "in_r²SCAN": {"bader_charge_without_and_with_the_hole_e": [-1.64, -0.9], "correction_for_the_hole's_images_already_included_eV": 2.66}}], "agreement_of_the_functionals": {"shifts_whose_sign_they_agree_on": 0, "shifts_whose_sign_they_disagree_on": 0, "other_shifts_within_0.1_eV_of_zero_in_one_or_more": 2, "their_mean_span": "0.06 eV, or 54% of the shifts' mean size"}, "clean_face's_top_atoms'_binding_energies_in_r²SCAN_eV": ["O bonded to H and Al, 0.0 Å deep: 537.04", "O bonded to H and 3 Al, 2.2 Å deep: 539.09", "O bonded to 3 Al, 2.4 Å deep: 536.26"], "structure": {"about": "In Å, with z along the outward normal. The atoms with lines are numbered, and the rest of the species and the slab's nearest atoms follow.", "cell_ang": [[12.576, 0.0, 0.0], [-6.288, 10.891, 0.0], [0.0, 0.0, 25.0]], "atoms": ["Si1 0.00 0.00 0.00", "O2 0.11 -0.98 -1.28", "H 0.61 -0.62 1.20", "H -1.42 0.34 0.30", "H 0.72 1.28 -0.27", "Al 0.24 -1.03 -2.98", "H -0.27 3.20 -0.67", "H -1.65 -2.27 -2.72", "H -3.89 0.10 -0.64", "H 1.91 0.91 -2.74", "O -1.11 -2.15 -3.51", "O -0.09 0.53 -3.70", "O 1.69 -1.67 -3.66", "O -0.72 3.79 -1.27", "O -4.29 0.71 -1.27", "O 3.81 2.25 -1.27", "H 4.22 1.63 -0.66"]}, "run_times": ["the ground state of a slab in VASP, in PBEsol and then r²SCAN and then HSE06, with its answer to a field (185 atoms): 2,482 s on 16 vCPUs (Intel Xeon).", "a core hole of a slab in VASP, in PBEsol and then r²SCAN and then HSE06, 2 runs (185 atoms): 1,397 to 2,142 s each on 16 vCPUs (AMD EPYC)."]}